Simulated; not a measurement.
{"formula": "Zr3NiPt2Ga2Al", "space_group": "Amm2", "property": "relaxed structure and formation energy", "method": {"name": "r²SCAN", "program": "dft", "known_error": "On alloys and other crystals with few anions or none in our tests, it missed measured formation enthalpies by 0.05 eV per atom and volumes by 1.5% on average. Its competing phases and elements may have used any of our builds. Put on one zero, their energies agreed within 0.13 meV per atom in nine of ten, but about one magnetic run in fifty ended in another state."}, "notes": ["A learned potential took the relaxation's first steps, and DFT finished it. No distortion of lower symmetry was looked for, except any that an order of spins or orbitals brings, so the crystal may be unstable against one.", "The values with spin–orbit coupling rest on a further run, with no atom moved. All the others leave it out.", "The hull is built from a list of measured and predicted phases of these elements, in the same method. Most of those were relaxed by a learned potential and then loosely by DFT, which in a few left the potential's cell as it was.", "In our tests the cohesive energies of 22 transition metals missed by 0.4 eV per atom on average, and a compound carries its elements' errors in proportion.", "The states at the Fermi level are averaged over about 0.1 eV.", "A label such as Zr1 counts that element's sites, in the structure's order.", "Our list of phases has no other structure of this formula, so none was compared."], "values": {"formation_energy_eV_per_atom": -0.962, "energy_above_hull_meV_per_atom": 9, "cohesive_energy_eV_per_atom": 5.67, "band_gap_eV": 0.0, "states_at_fermi_level_per_eV_per_atom": 0.22, "unenhanced_sommerfeld_coefficient_mJ_per_K2_per_mol_of_atoms": 0.52, "density_g_per_cm3": 9.65, "volume_Å3_per_atom": 16.99, "magnetic_order": "none", "formation_energy_with_spin_orbit_eV_per_atom": -0.962, "band_gap_with_spin_orbit_eV": 0.0, "states_at_fermi_level_with_spin_orbit_per_eV_per_atom": 0.23, "dimensions_of_bonding": 3, "is_polar": true, "nearest_neighbours_Å": {"Ni–Al": 2.47, "Ni–Ga": 2.49, "Pt–Al": 2.68, "Zr–Ni": 2.76, "Zr–Pt": 2.79}, "neighbours": {"Zr1": "1 Ni at 2.76 Å, 4 Pt at 2.79 Å, 4 Ga at 3.02 Å, 2 Al at 3.11 Å and 2 Zr at 3.54 Å", "Zr2": "4 Pt (2 at 2.79 and 2 at 2.82 Å), 1 Ni at 2.80 Å, 4 Ga (2 at 2.99 and 2 at 3.08 Å), 2 Al at 3.03 Å and 2 Zr at 3.54 Å", "Ni": "2 Al at 2.47 Å, 4 Ga at 2.49 Å and 3 Zr (1 at 2.76 and 2 at 2.80 Å)", "Pt": "1 Al at 2.68 Å, 2 Ga at 2.72 and 2.73 Å and 6 Zr (4 at 2.79 and 2 at 2.82 Å)", "Ga": "2 Ni at 2.49 Å, 2 Pt at 2.72 and 2.73 Å, 6 Zr (2 at 2.99, 2 at 3.02 and 2 at 3.08 Å), 1 Al at 3.00 Å and 1 Ga at 3.07 Å", "Al": "2 Ni at 2.47 Å, 2 Pt at 2.68 Å, 2 Ga at 3.00 Å and 6 Zr (4 at 3.03 and 2 at 3.11 Å)"}, "shortest_distances_of_other_pairs_Å": {"Ni–Ni": 3.54, "Pt–Pt": 3.54, "Al–Al": 3.54}, "lowest_mixture_of_other_formulas": [{"formula": "ZrPtAl", "space_group": "P-62c", "share_of_atoms": 0.333, "formation_energy_eV_per_atom": -1.139, "structure_is_from": "the Materials Project"}, {"formula": "ZrNiGa", "space_group": "P-62m", "share_of_atoms": 0.333, "formation_energy_eV_per_atom": -0.691, "structure_is_from": "the Materials Project"}, {"formula": "ZrPtGa", "space_group": "P-62c", "share_of_atoms": 0.333, "formation_energy_eV_per_atom": -1.08, "structure_is_from": "the Materials Project"}], "energy_above_that_mixture_meV_per_atom": 9}, "structure": {"cell": {"a": 3.543, "b": 12.282, "c": 7.027}, "sites": [["Zr", "2a", 0, 0, 0], ["Zr", "4d", 0, 0.1987, 0.4113], ["Ni", "2a", 0, 0, 0.6078], ["Pt", "4e", 0.5, 0.1641, 0.1112], ["Ga", "4e", 0.5, 0.1249, 0.7295], ["Al", "2b", 0.5, 0, 0.3634]], "relaxed_in": "r²SCAN", "before_relaxation": {"source": "a calculated one from the Open Quantum Materials Database", "space_group": "Amm2", "cell": {"a": 3.548, "b": 12.376, "c": 7.089}, "sites": [["Zr", "2a", 0, 0, 0], ["Zr", "4d", 0, 0.1984, 0.412], ["Ni", "2a", 0, 0, 0.607], ["Pt", "4e", 0.5, 0.1641, 0.1117], ["Ga", "4e", 0.5, 0.1254, 0.7309], ["Al", "2b", 0.5, 0, 0.3617]]}}, "notes_on_the_results": {"notes": ["The formation energy is relative to ω-Zr (lower in r²SCAN than its usual form), ferromagnetic fcc Ni, fcc Pt, α-Ga and fcc Al.", "No lower state came from starting with parallel spins."]}, "run_times": {"relaxation_and_ground_state": ["The learned potential PET-OMat, first guess at the structure, which DFT may not use (9 atoms): 9 s on 4 vCPUs (Intel Xeon).", "r²SCAN single point, 5 runs (9 atoms): from 16 s (210 k-points, light settings) to 37 s (576 k-points) on 4 vCPUs (AMD EPYC), summing to 2.2 min.", "r²SCAN relaxation (9 atoms, 256 k-points, 5 steps): 15 s on 16 vCPUs (AMD EPYC).", "r²SCAN single point with band energies (9 atoms, 288 k-points, bands at 228 k-points): 13 s on 16 vCPUs (AMD EPYC).", "r²SCAN single point with density of states (9 atoms, 128 k-points, 1,024-point k-mesh for the density of states): 13 s on 16 vCPUs (AMD EPYC).", "r²SCAN+SOC single point with density of states (9 atoms, 128 k-points, 1,024-point k-mesh for the density of states): 28 s on 16 vCPUs (AMD EPYC).", "Together these used 28 vCPU-minutes."]}}